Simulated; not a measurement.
{"formula": "NaGaCl4", "space_group": "P2_12_12_1", "property": "relaxed structure and formation energy", "method": {"name": "r²SCAN+rVV10", "program": "dft", "known_error": "On compounds with a large volume per atom in our tests, it missed measured formation enthalpies by 0.06 eV per atom and volumes by 1.7% on average. Its competing phases and elements may have used any of our builds. Put on one zero, their energies agreed within 0.13 meV per atom in nine of ten, but about one magnetic run in fifty ended in another state."}, "notes": ["A learned potential took the relaxation's first steps, and DFT finished it. No distortion of lower symmetry was looked for, except any that an order of spins or orbitals brings, so the crystal may be unstable against one.", "The hull is built from a list of measured and predicted phases of these elements, in the same method. Most of those were relaxed by a learned potential and then loosely by DFT, which in a few left the potential's cell as it was.", "A label such as Cl1 counts that element's sites, in the structure's order.", "The formation energy is relative to bcc Na, α-Ga and Cl₂ molecules.", "The gap of a halide in r²SCAN+rVV10 is typically 25 to 35% too narrow, by our tests."], "structure": {"cell": {"a": 6.125, "b": 9.675, "c": 10.06}, "sites": [["Na", "4a", 0.0594, 0.0373, 0.3684], ["Ga", "4a", 0.0339, 0.7369, 0.7128], ["Cl", "4a", 0.1371, 0.5586, 0.5966], ["Cl", "4a", 0.1722, 0.7293, 0.913], ["Cl", "4a", 0.1751, 0.9246, 0.6245], ["Cl", "4a", 0.1769, 0.7568, 0.2844]], "relaxed_in": "r²SCAN+rVV10", "before_relaxation": {"source": "a calculated one from the Materials Project", "space_group": "P2_12_12_1", "cell": {"a": 6.176, "b": 9.803, "c": 10.262}, "sites": [["Na", "4a", 0.0626, 0.0367, 0.372], ["Ga", "4a", 0.0371, 0.7359, 0.7127], ["Cl", "4a", 0.1396, 0.5593, 0.5991], ["Cl", "4a", 0.1745, 0.7288, 0.9093], ["Cl", "4a", 0.1763, 0.9215, 0.6261], ["Cl", "4a", 0.1831, 0.7593, 0.2835]]}}, "values": {"formation_energy_eV_per_atom": -1.69, "energy_above_hull_meV_per_atom": 0, "cohesive_energy_eV_per_atom": 3.26, "band_gap_eV": 5.01, "gap_is_direct": true, "least_direct_gap_eV": 5.01, "density_g_per_cm3": 2.61, "volume_Å3_per_atom": 24.84, "magnetic_order": "none", "dimensions_of_bonding": 3, "is_polar": false, "nearest_neighbours_Å": {"Ga–Cl": 2.18, "Na–Cl": 2.77}, "neighbours": {"Na": "7 Cl at 2.77 to 3.21 Å [1 more Cl at 3.67 Å]", "Ga": "4 Cl (1 at 2.18, 2 at 2.19 and 1 at 2.20 Å) [GaCl₄ tetrahedron, angles 104 to 112°]", "Cl1": "1 Ga at 2.18 Å and 1 Na at 2.77 Å", "Cl2": "1 Ga at 2.19 Å and 2 Na at 2.83 and 3.21 Å", "Cl3": "1 Ga at 2.20 Å and 2 Na at 2.89 and 2.97 Å", "Cl4": "1 Ga at 2.19 Å and 2 Na at 2.93 and 2.99 Å"}, "shortest_distances_of_other_pairs_Å": {"Na–Ga": 3.66}, "lowest_mixture_of_other_formulas": [{"formula": "GaCl3", "space_group": "P2_1/c", "share_of_atoms": 0.667, "formation_energy_eV_per_atom": -1.366, "structure_is_by_analogy": true}, {"formula": "NaCl", "space_group": "Fm-3m", "share_of_atoms": 0.333, "formation_energy_eV_per_atom": -2.147, "structure_is_from": "the Materials Project"}], "energy_above_that_mixture_meV_per_atom": -64}, "notes_on_the_results": {"notes": ["Through its 7 Cl, Na shares an edge with 1 Ga, and corners with 6 Na and 5 Ga. Through its 4 Cl, Ga shares an edge with 1 Na, and corners with 5 Na.", "The GaCl₃ in the mixture lies 5 meV per atom below a measured form, which is in space group C2/m (COD 8103997).", "Another structure of this formula, one built by analogy with a form of LiGaCl₄, in space group P2_1/c, lies 9 meV per atom above the crystal.", "No moments survive from a start with parallel spins.", "The band gap is direct, at Γ."]}, "run_times": {"relaxation_and_ground_state": ["r²SCAN+rVV10 single point, 2 runs (24 atoms): 25 s (72 k-points) and 27 s (16 k-points, spin-polarised) on 4 vCPUs.", "r²SCAN+rVV10 relaxation (24 atoms, 16 k-points, 6 steps): 74 s on 4 vCPUs (AMD EPYC 7R43).", "r²SCAN+rVV10 single point with band energies, 2 runs (24 atoms, 16 k-points): 12 s (bands at 4 k-points) and 42 s (bands at 54 k-points) on 4 vCPUs (AMD EPYC 9R45).", "Together these used 12 vCPU-minutes."]}}